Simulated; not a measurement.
{"property": "migration barrier, by several methods", "host": "MoS2", "host_structure": "bulk 2H", "defect": "interstitial Cl", "charge": -1, "unpaired_electrons": 0, "definition": "The highest point of the lowest path that was found on which the guest can travel without end in at least one direction, counted from the defect's lowest form (a form is a relaxed local minimum), at a fixed charge and spin. As for diffusion in equilibrium, the path needn't pass through that form, though a guest that starts there has to get out of it first. The guest may take a host atom's site while that atom stays beside it (within 3.3 Å for the lowest form, unless the path has a lower one, and about 4.7 Å on the way, or 0.3 Å more in the larger cell). It leaves out the energy to form the defect, and any trapping at others. That path is r²SCAN's, for travel within the (0 0 1) plane. A rough first look in r²SCAN tried the charges +1 and −1. This one was taken as the lowest of those over part of the gap. It needn't be the stable one at a given Fermi level.", "in_every_method": "The structures are r²SCAN's, in fixed supercells on the host's measured lattice (Physical Review B 65, 092105, 2002), and the other methods' values are at those. A method shares the doubts of those that it builds on. There is no zero-point, thermal or spin–orbit term, and the two functionals have no added dispersion term. The values are for supercells with no spin polarisation, and a state with opposite moments on two parts of the defect can be lower. A charged cell has a uniform background, and no correction, which would nearly cancel in a barrier.", "check_against_measurements": "Only the two functionals were set against measurements of anything like this defect. The search can miss a lower form or path, which no later method would mend, and a measured barrier can include trapping or be along a harder direction.", "methods": [{"method": "r²SCAN", "program": "dft", "how": "Plane-wave PAW DFT, on the host's measured lattice (Physical Review B 65, 092105, 2002), with the supercell fixed and all atoms free, but for one far atom in each layer, whose two coordinates along the layer were fixed to keep the layers in register. Forms were relaxed from many starts and joined by climbing-image elastic bands, in r²SCAN at 420 eV, in 72 sites with one mean-value k-point. The search then went on from its low forms and hops in 192 sites with one mean-value k-point. In all it took 75 relaxations and 41 bands in r²SCAN. r²SCAN's barrier is from single points on the deciding structures, at 520 eV with 2×2×2 k-points. Those runs were made earlier, and aren't among the times below.", "known_error": "It missed 10 loosely measured barriers of interstitials, most in nitrides, by 0.43 eV on average (at worst 1.15 too low).", "doubts": ["Some of these results are doubtful; see the notes after them."], "barrier_eV": 1.15, "notes_on_the_results": {"doubts": ["r²SCAN's barrier changed by -0.26 eV from the smaller supercell to the larger, so it may not be converged in the cell's size. The larger has twice as many layers but is only 15% wider, so the guest is hardly more dilute along them."]}}, {"method": "HSE06", "program": "dft", "how": "r²SCAN's value, plus the change from r²SCAN to HSE06 in self-consistent single points, in 72 sites at 520 eV with one mean-value k-point.", "known_error": "With its own structures it did about as well as r²SCAN on those.", "doubts": ["Some of these results are doubtful; see the notes after them."], "barrier_eV": 1.27, "notes_on_the_results": {"doubts": ["r²SCAN's value in the smaller cell, where this and the later corrections are taken, differs from the larger cell's by 0.25 eV."]}}, {"method": "RPA+ on r²SCAN's orbitals", "program": "dft", "how": "r²SCAN's value, plus the change from r²SCAN to exact exchange with random-phase correlation and a local short-range correction, evaluated once on r²SCAN's orbitals. That is for the whole cell of 72 sites at 500 eV, without the cores' correlation, at the one k-point (½, ½, 0).", "known_error": "It wasn't checked on this sort of defect, and was no nearer than r²SCAN to other guests' measured barriers. Another k-point moved its change by up to 0.24 eV in a test with a small gap, and by 0.03 or less in four others.", "doubts": ["Some of these results are doubtful; see the notes after them."], "barrier_eV": 1.23, "each_run_with_its_scf": ["24.2 minutes on 32 vCPUs, with 23 GiB", "29.2 minutes on 32 vCPUs, with 23 GiB"], "notes_on_the_results": {"doubts": ["r²SCAN's gap at that k-point is only 0.27 eV in one structure, and the RPA is unsure at small gaps."]}}, {"method": "RPA+ on HSE06's orbitals", "program": "dft", "how": "HSE06's value, plus the change from HSE06 to exact exchange with random-phase correlation and a local short-range correction, evaluated once on HSE06's orbitals. That is for the whole cell of 72 sites at 500 eV, without the cores' correlation, at the one k-point (½, ½, 0).", "known_error": "It wasn't checked on this sort of defect, and was no nearer than r²SCAN to other guests' measured barriers. Other k-points moved its change by up to 0.05 eV in five hops in Si and Ge.", "doubts": ["Some of these results are doubtful; see the notes after them."], "barrier_eV": 1.25, "each_run_with_its_scf": ["30.5 minutes on 32 vCPUs, with 29 GiB", "58.4 minutes on 32 vCPUs, with 29 GiB"], "notes_on_the_results": {"doubts": ["The program warned of gap_may_close, as given below."]}}, {"method": "CCSD(T) embedded in RPA+", "program": "dft", "how": "The value in RPA+ on HSE06's orbitals, plus the change when coupled cluster with singles, doubles and perturbative triples replaces it for 56 electrons on and around 1 Cl and 6 S, in the same cell and at the same k-point. It keeps about 8 to 11 virtual natural orbitals for each occupied one, with an MP2 correction for more. The rest of the crystal stays in RPA+.", "known_error": "It wasn't checked on this sort of defect, and was no nearer than r²SCAN to other guests' measured barriers. A larger region or more virtual orbitals moved it by up to 0.03 eV in five simple closed-shell hops.", "doubts": ["Some of these results are doubtful; see the notes after them."], "barrier_eV": 1.27, "each_run_with_its_scf_and_rpa": ["65.9 minutes on 32 vCPUs, with 39 GiB", "73.0 minutes on 32 vCPUs, with 39 GiB"], "notes_on_the_results": {"doubts": ["The program warned of gap_may_close, as given below."]}}], "warnings_in_those_runs": {"gap_may_close": "In an SCF for embedding: The band gap may be spurious or overestimated because this calculation uses exact exchange with too few k-points.", "correlation_precision": "With these settings, the correlated method runs partly below double precision."}, "structures": {"about": "r²SCAN's places in the smaller cell, in Å, of the atoms near the change, at the minimum and then at the saddle, where like atoms are paired by nearness. The saddle needn't lie beside the minimum, so the arrows needn't show a single hop, and an atom's periodic image may be nearer to the guest than the place that is shown. A star marks CCSD(T)'s region.", "unit_cell_ang": [[3.169, 0.0, 0.0], [-1.585, 2.744, 0.0], [0.0, 0.0, 12.324]], "supercell_ang": [[9.507, 5.489, 0.0], [0.0, -10.978, 0.0], [0.0, 0.0, -12.324]], "atoms": ["Cl* 0.00 0.00 0.00 → -0.79 -1.36 0.01", "S* -1.65 -0.95 -1.73 → -1.69 -0.84 -1.93", "S* 0.00 -1.91 1.73 → 0.10 -1.90 1.95", "S* 1.65 -0.95 -1.73 → 1.55 -0.92 -1.70", "S* 1.65 0.95 1.73 → 1.60 0.86 1.68", "S* 0.00 1.91 -1.73 → -0.05 1.83 -1.66", "S* -1.65 0.95 1.73 → -1.58 0.88 1.72", "S -3.15 -1.82 1.63 → -3.14 -1.82 1.72", "S 0.00 -3.63 -1.63 → 0.00 -3.62 -1.70"]}, "run_times": ["r²SCAN single point, in the DFT code, 2 runs (73 atoms): 9 s each on 16 vCPUs (AMD EPYC).", "HSE06 single point, in the DFT code, 2 runs (73 atoms): 52 to 67 s each on 16 vCPUs (AMD EPYC).", "RPA+ single point on r²SCAN's orbitals, in the DFT code, 2 runs (73 atoms): 1,454 to 1,753 s each on 32 vCPUs (AMD EPYC).", "RPA+ single point on HSE06's orbitals, in the DFT code, 2 runs (73 atoms): 1,832 to 3,505 s each on 32 vCPUs (AMD EPYC).", "CCSD(T) within RPA+ single point on HSE06's orbitals, in the DFT code, 2 runs (73 atoms): 3,957 to 4,382 s each on 32 vCPUs (AMD EPYC)."]}